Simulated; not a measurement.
{"conductor": "Au (fcc)", "boundary": "Σ67 (337)[1-10] symmetric tilt boundary", "disorientation_deg": 60.5, "series": ["The resistance of grain boundaries in Au (fcc): symmetric tilt about [1-10]", "The resistance of the Σ67 (337)[1-10] symmetric tilt boundary in cubic conductors"], "method": "Landauer transmission at zero bias between two semi-infinite perfect crystals, from plane-wave PAW DFT in our DFT code, in r²SCAN, PBEsol, LAK (the meta-GGA of Lebeda, Aschebrock and Kümmel) and PBEsol+SOC (with spin–orbit coupling), all on one structure. The junction's potential comes from a slab of 111 atoms, with about 15 Å or more of each crystal, k-points that span 38 Å or more, a Gaussian smearing of 0.1 eV and no search for lower electronic states. Each crystal's potential comes from a bulk run of its own. The plane waves fade out smoothly around 420 eV in r²SCAN, 330 eV in PBEsol, 570 eV in LAK and 330 eV in PBEsol+SOC. The conductance per area, G, is averaged over the electrons' energies at 300 K, with the atoms at rest, and is summed over 2,161 inequivalent k-points in r²SCAN, which the program refined. With G₁ and G₂ the perfect crystals' ballistic conductances, the specific resistance is 1/G − (1/G₁ + 1/G₂)/2, a formula that takes the arriving electrons' directions to be randomised. 1 fΩ m² is 10⁻¹⁵ Ω m². In r²SCAN, PBEsol, LAK and PBEsol+SOC we left out the program's second self-consistent run, at 300 K and on refined k-points.", "structure_found_by": "The clean boundary is flat, ordered and at 0 K. 10,701 trials on interatomic potentials, ranked by the learned potential PET-MAD, proposed its forms. r²SCAN relaxed the best in a periodic bicrystal, whose boundaries are about 14 Å apart, and this is the lowest that ended soundly, or the simplest that ties with it. It was then set between two perfect crystals at r²SCAN's lattice, which were held at the offset of that bicrystal's grains, and r²SCAN relaxed the 26 Å between them again, in a slab with about 7 Å or more of each.", "tests": "On 15 ordered grain boundaries in 11 conductors, 25 Å of each crystal in the slab changed the resistance by at most 0.5%. Relaxing a region about 10 Å thicker around each of those boundaries changed its resistance by at most 2%. As a second code, SIESTA with TBtrans repeated 200 of our smaller ordered boundaries in PBEsol, on the same structures and by the same formula. Of those, 95 had a guest, and 183 were drawn at random. It gave no result on 2 more. Our DFT code's whole resistance differed from SIESTA's by a median 1.3%, and by at most 20%.", "lab_check": "This method missed its lab check. As a share of what measured polycrystals show for each boundary crossed, which is itself uncertain by up to twofold, the median resistance of clean coincidence boundaries was about 90% in Al, 20% in Cu and 20% in Ni. Against less certain measurements it was about 50% in Au and 80% in Mo. Aluminium's coherent twin resisted 9 times as much as in its one measurement, in each of two programs. Earlier studies by this method missed too, as real boundaries in bulk metals resisted more than the calculated ones.", "doubts": ["Some of these results are doubtful; see the notes after them."], "results": {"r²SCAN": {"specific_resistance_fOhm_m2": 0.104, "conductance_per_fOhm_m2": 0.7992, "perfect_crystal's_ballistic_conductance_per_fOhm_m2": 0.872, "percent_of_channels_reflected": 8.31, "program's_estimate_of_the_k_sum's_error_in_the_conductance_percent": 0.1}, "PBEsol": {"specific_resistance_fOhm_m2": 0.114, "conductance_per_fOhm_m2": 0.7924, "perfect_crystal's_ballistic_conductance_per_fOhm_m2": 0.871, "percent_of_channels_reflected": 9.01, "program's_estimate_of_the_k_sum's_error_in_the_conductance_percent": 0.1}, "LAK": {"specific_resistance_fOhm_m2": 0.0958, "conductance_per_fOhm_m2": 0.8049, "perfect_crystal's_ballistic_conductance_per_fOhm_m2": 0.872, "percent_of_channels_reflected": 7.71, "program's_estimate_of_the_k_sum's_error_in_the_conductance_percent": 0.1}, "PBEsol+SOC": {"specific_resistance_fOhm_m2": 0.129, "conductance_per_fOhm_m2": 0.783, "perfect_crystal's_ballistic_conductance_per_fOhm_m2": 0.871, "percent_of_channels_reflected": 10.1, "program's_estimate_of_the_k_sum's_error_in_the_conductance_percent": 0.3}}, "range_across_methods_as_percent_of_their_mean": 29.9, "resistivity_that_one_such_boundary_across_a_line_every_10_nm_would_add_uOhm_cm": {"r²SCAN": 1.04, "PBEsol": 1.14, "LAK": 0.958, "PBEsol+SOC": 1.29}, "copper_calculated_likewise": {"boundary": "Σ67 (337)[1-10] symmetric tilt boundary", "specific_resistance_fOhm_m2": {"r²SCAN": 0.0928, "PBEsol": 0.0922, "LAK": 0.096}, "this_boundary's_over_that": {"r²SCAN": 1.1, "PBEsol": 1.2, "LAK": 1.0}}, "the_boundary": {"about": "In r²SCAN, for the clean boundary in the periodic bicrystal. A bond joins atoms within 3.52 Å. An atom is disturbed if its neighbours lie, as a root mean square, over a tenth of the shortest bond from their places in either grain. The grains are distorted even in their middles, so the bicrystal's two boundaries interact. ", "lattice_constants_A": [4.124, 4.124, 4.124], "energy_J_m2": 0.268, "excess_volume_A3_per_A2": 0.21, "repeat's_area_A2": 34.8, "the_boundary's_plane_is": "no mirror or glide plane", "disturbed_atoms_per_nm2": 31.6, "net_bonds_missing_per_nm2": 11.5, "shortest_distances_A": {"bicrystal": {"Au–Au": 2.73}, "bulk": {"Au–Au": 2.92}}}, "its_electrons": {"method": "r²SCAN", "percent_reflected_at_0.15_eV_below_the_Fermi_level_at_it_and_0.15_eV_above": [7.6, 8.3, 9.1], "least_and_most_Bader_charge_e": {"between_the_crystals": {"Au": [-0.01, 0.01]}, "in_the_lower_crystal": {"Au": 0.0}}}, "structure": {"repeat_in_the_plane_A": [[2.9164, 0.0, 0.0], [1.4582, 11.9361, 0.0]], "lower_crystal": {"fills_the_heights_below_A": 0.694, "vectors_A": [[-2.9164, 0.0, 0.0], [1.4582, -11.9361, 0.0], [-1.4582, 4.8101, 0.5039]], "atoms_A": [["Au", 2.916, 1.663, 6.993]]}, "atoms_between_A": [["Au", 1.458, 3.63, 0.95], ["Au", 2.916, 8.433, 1.447], ["Au", 2.916, 1.311, 1.942], ["Au", 1.458, 6.128, 2.471], ["Au", 2.916, 10.929, 2.962], ["Au", 2.916, 3.823, 3.47], ["Au", 1.458, 8.622, 3.978], ["Au", 1.458, 1.499, 4.448], ["Au", 2.916, 6.326, 5.009], ["Au", 1.458, 11.115, 5.485], ["Au", 1.458, 4.019, 5.985], ["Au", 2.916, 8.813, 6.513], ["Au", 2.916, 1.68, 6.939], ["Au", 1.458, 6.527, 7.56], ["Au", 2.916, 11.294, 8.019], ["Au", 2.916, 4.215, 8.487], ["Au", 1.458, 9.006, 9.058], ["Au", 1.458, 1.86, 9.412], ["Au", 2.916, 6.737, 10.13], ["Au", 1.458, 11.478, 10.573], ["Au", 1.458, 4.415, 10.963], ["Au", 2.916, 9.207, 11.613], ["Au", 2.916, 2.061, 11.875], ["Au", 1.458, 6.986, 12.761], ["Au", 2.916, 11.636, 13.128], ["Au", 2.916, 4.566, 13.389], ["Au", 2.916, 8.89, 14.407], ["Au", 2.916, 1.753, 14.589], ["Au", 1.458, 11.018, 15.644], ["Au", 1.458, 3.952, 15.716], ["Au", 2.916, 6.381, 15.735], ["Au", 1.458, 1.241, 17.006], ["Au", 1.458, 8.469, 17.008], ["Au", 2.916, 3.534, 18.083], ["Au", 2.916, 10.613, 18.237], ["Au", 1.458, 5.942, 18.453], ["Au", 2.916, 0.908, 19.454], ["Au", 2.916, 8.1, 19.622], ["Au", 1.458, 3.246, 20.478], ["Au", 1.458, 10.309, 20.795], ["Au", 2.916, 5.609, 21.118], ["Au", 1.458, 0.67, 21.914], ["Au", 1.458, 7.822, 22.224], ["Au", 2.916, 3.028, 22.907], ["Au", 2.916, 10.085, 23.329], ["Au", 1.458, 5.353, 23.737], ["Au", 2.916, 0.474, 24.381], ["Au", 2.916, 7.605, 24.802], ["Au", 1.458, 2.827, 25.374], ["Au", 1.458, 9.899, 25.854], ["Au", 2.916, 5.134, 26.322]], "upper_crystal": {"fills_the_heights_above_A": 26.605, "vectors_A": [[2.9164, 0.0, 0.0], [-1.4582, 11.9361, 0.0], [1.4582, -4.8101, 0.5039]], "atoms_A": [["Au", 1.458, 10.273, 20.81]]}}, "notes_on_the_results": {"doubts": ["Few or none of the search's random starts led straight to this form, so a lower one may well exist.", "A lower candidate was set aside, since its grains had distorted to their middles or its relaxation hadn't ended.", "The bicrystal in which it was searched was distorted even in its grains' middles, so thicker grains may have another form.", "An atom moved by 0.2 Å in the last relaxation, so this form differs from the bicrystal's."]}, "run_times": ["r²SCAN relaxation between two leads, in our DFT code (79 atoms): 372 s on 32 vCPUs (Intel Xeon).", "r²SCAN transmission in our DFT code (111 atoms): 221 s on one H100.", "PBEsol transmission in our DFT code (111 atoms): 203 s on one H100.", "LAK transmission in our DFT code (111 atoms): 302 s on one H100.", "PBEsol+SOC transmission in our DFT code (111 atoms): 894 s on one H100."]}